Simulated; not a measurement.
{"formula": "C14H16Ag2F6N6O8S2", "space_group": "C2/m", "property": "lattice thermal conductivity", "of": {"temperature_K": 600}, "method": {"name": "the phonons' Boltzmann equation by relaxation times, with three-phonon and isotope scattering, and wave-like tunnelling between branches, on forces from r²SCAN+rVV10", "program": "The DFT code and phono3py 4.13, with our own scripts for the force constants", "known_error": "In our tests near 300 K, some in PBEsol, crystals that were too anharmonic for this method or had imaginary modes came out at 0.3 to 4 times the measured value."}, "notes": ["Hydrogen's zero-point motion is large, and its effect on the force constants is left out. An element's sites are numbered in the order in which the structure lists them.", "Wavevectors q are in the reciprocal axes of the conventional cell.", "The remaining notes are on the crystal's structure and ground state.", "r²SCAN+rVV10 puts Cu's and Ag's filled d levels too high, so such a compound's gap is typically 0.6 to 1.1 eV too narrow, and can close."], "caution": "Some of these results are doubtful; see the notes after them.", "values": {"conductivity_W_per_m_K": null}, "structure": {"cell": {"a": 18.407, "b": 7.132, "c": 8.982, "beta": 99.8}, "sites": [["Ag", "4i", 0.173, 0, 0.3019], ["C", "4i", -0.0031, 0, 0.8507], ["C", "4i", 0.0639, 0, 0.9485], ["C", "4i", 0.3668, 0, 0.0829], ["C", "8j", 0.1167, 0.403, 0.3247], ["C", "8j", 0.242, 0.4028, 0.3416], ["O", "4i", 0.0853, 0, 0.5062], ["O", "4i", 0.3207, 0, 0.3401], ["O", "8j", 0.0657, 0.3283, 0.6777], ["N", "4i", 0.067, 0, 0.0978], ["N", "8j", 0.1793, 0.3057, 0.3314], ["H", "4i", -0.0063, 0, 0.729], ["H", "4i", 0.1156, 0, 0.906], ["H", "8j", 0.0655, 0.326, 0.3191], ["H", "8j", 0.0744, 0.1092, 0.5633], ["H", "8j", 0.2073, 0.1764, 0.6505], ["S", "4i", 0.3918, 0, 0.2907], ["F", "4i", 0.4273, 0, 0.019], ["F", "8j", 0.1734, 0.3482, 0.965]], "relaxed_in": "r²SCAN+rVV10", "starting_structure": "a measured one from the Crystallography Open Database"}, "ground_state": {"method": "r²SCAN+rVV10", "program": "dft", "energy_above_hull_meV_per_atom": 299, "magnetic_order": "none"}, "notes_on_the_results": {"notes": ["The conductivity isn't settled, since the fitted force constants give imaginary phonons, among them one of 10i cm⁻¹ at the zone-boundary point q = (1, 0, 0) (in the Brillouin zone of C2/m), moving the atoms mostly along b, with 58% of its kinetic energy on F (35% on F2 and 23% on F1) and 16% on C, which may be the fit's error or a real instability.", "With the imaginary modes simply left out, phono3py gives 2.7 W/(m K) at 600 K, as a mean over directions, with principal values from 1.4 to 4.0. That is by relaxation times and tunnelling, and without four-phonon scattering. It may be far off, and counts as no value. In our test in DFT, five real crystals with modes of up to 110i cm⁻¹ came out at 0.3 to 1.9 times their measured conductivities.", "Its harmonic spectrum, by frozen waves, leaves it unsettled whether any mode is imaginary. The lowest came out at 12i cm⁻¹ at the zone-boundary point q = (1, 0, 0).", "The remaining notes are on the crystal's structure and ground state.", "Its volume ends 8% smaller than in the measured structure from which it began. The calculation leaves out thermal and zero-point expansion."]}, "run_times": {"this_property": ["Drawing of randomly displaced supercells: 9 s on 4 vCPUs (AMD EPYC).", "r²SCAN+rVV10 single point, 74 runs: from 11 s (162 atoms, 4 k-points) to 65 s (270 atoms, 2×2×2 k-mesh) on 16 vCPUs (AMD EPYC), summing to 35 min.", "r²SCAN DFPT permittivity and Born charges with their ground state (54 atoms, 32 k-points, further k-points of its own for the field's response): 79 s on 16 vCPUs (Intel Xeon).", "phono3py, harmonic phonons, after a fit of force constants to given forces (54 atoms, 90 q-points): 24 min on 16 vCPUs (AMD EPYC).", "phono3py, phonon Boltzmann transport by relaxation times with three-phonon scattering, after a fit of force constants to given forces (54 atoms, 90 q-points): 45 min on 16 vCPUs (AMD EPYC).", "Together these used 28 vCPU-hours."]}}